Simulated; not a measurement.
{"formula": "HfNiCu", "space_group": "Cmcm", "property": "electric field gradients and quadrupole couplings", "method": {"name": "r²SCAN", "program": "our DFT code", "known_error": "In our tests on 74 crystals, 83 quadrupole couplings of various elements lay typically 10% from the measured ones, and within 25% four times in five, though small ones can be far off."}, "notes": ["The gradients are for atoms at rest. Vzz is the tensor's principal value of largest size. A coupling is the size of eQVzz/h, for the isotope's tabulated quadrupole moment Q (Stone, IAEA, INDC(NDS)-0833, 2021).", "Spin–orbit coupling is left out, which can move the gradients at and beside Hf. In our tests it moved some heavy elements' by next to nothing, and Bi's in Bi₂Se₃ by over half.", "The gradient at Ni is less sure than the known error says. In our repeats of gradients over 0.3 × 10²¹ V/m² that passed our other checks, our DFT code's and VASP's sizes differed by over a quarter at 17 of 48 sites of Ni and 12 of 44 of Ir, against 4% of all others."], "caution": "Some of these results are doubtful; see the notes after them.", "structure": {"cell": {"a": 3.991, "b": 8.714, "c": 4.961}, "sites": [["Hf", "4c", 0, 0.2963, 0.25], ["Ni", "4c", 0, 0.5984, 0.25], ["Cu", "4a", 0, 0, 0]], "relaxed_in": "r²SCAN", "starting_structure": "a guess, made by putting other elements into another crystal's structure, and relaxing or resizing it with learned potentials"}, "values": {"sites": {"Hf": {"Vzz_1e21_V_per_m2": 7.44, "asymmetry": 0.6, "isotope": "177Hf", "quadrupole_coupling_size_MHz": 606, "highest_NQR_line_MHz": 125}, "Ni": {"Vzz_1e21_V_per_m2": 2.21, "asymmetry": 0.7, "isotope": "61Ni", "quadrupole_coupling_size_MHz": 8.67, "highest_NQR_line_MHz": 4.68}, "Cu": {"Vzz_1e21_V_per_m2": 5.76, "asymmetry": 0.19, "Vzz_axis": "at 64° to its shortest bond (to Cu)", "isotope": "63Cu", "quadrupole_coupling_size_MHz": 30.7, "highest_NQR_line_MHz": 15.4}}}, "ground_state": {"method": "r²SCAN", "program": "our DFT code", "energy_above_hull_meV_per_atom": 0, "magnetic_order": "none"}, "notes_on_the_results": {"notes": ["By Löwdin's projections, Cu's d orbitals hold 9.69 electrons, and dxy + dx²−y² − (dxz + dyz)/2 − dz² is −0.01, with z along the axis of Vzz. These counts move charge from anions to cations, so they compare only between sites with like neighbours, and to about 0.03 electron. A positive imbalance makes Vzz more positive, but uneven p orbitals, which aren't counted, often outweigh it.", "At Hf and Ni, a coarser mesh of k-points may change the gradient by up to a quarter, or by 0.04 × 10²¹ V/m² where it is small."]}, "run_times": {"this_property": ["Our DFT code, r²SCAN single point with electric field gradients, 2 runs (6 atoms): 24 s (2,376 k-points) and 31 s (4,992 k-points) on 16 vCPUs (AMD EPYC).", "Our DFT code, r²SCAN single point (6 atoms, 1,120 k-points): 64 s on 4 vCPUs (Intel Xeon).", "Together these used 19 vCPU-minutes."]}}